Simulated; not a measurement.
{"formula": "AgCd2GaSe2S2", "space_group": "Cm", "property": "surface energy and band edges", "of": {"face": "(0 1 0)", "termination": "AgCd2GaSe2S2, with AgCd2GaSe2S2 at 2.02 Å beneath it as cut"}, "method": {"name": "r²SCAN+rVV10 on a slab, with HSE06 for the band edges that are marked so", "program": "dft", "known_error": "In our tests on ten faces, ionisation energies were on average 0.4 eV off in HSE06 and 0.8 in r²SCAN, and up to 1.1 and 1.7 too low (MgO), and seven faces' affinities 0.3 and 0.4 eV off on average, and up to 0.9 and 1.2; the surface energy is untested."}, "notes": ["The cut breaks 4.1 Cd–Se (2.56 to 2.64 Å), 2.1 Ag–S (2.55 Å) and 2.1 Ga–S (2.43 Å) bonds per nm², for the two new faces together.", "The slab is bare and stoichiometric. A learned potential (PET-OMat) chose its cut and starting positions, from which r²SCAN+rVV10 relaxed it, with its middle held. A reconstruction may have been missed.", "The remaining notes are on the crystal's structure and ground state.", "r²SCAN+rVV10 puts Cu's and Ag's filled d levels too high, so such a compound's gap is typically 0.6 to 1.1 eV too narrow, and can close."], "caution": "Some of these results are doubtful; see the notes after them.", "structure": {"cell": {"a": 14.988, "b": 4.046, "c": 7.223, "beta": 115.86}, "sites": [["Ag", "2a", 0, 0, 0], ["Cd", "2a", 0.2117, 0, 0.882], ["Cd", "2a", 0.7344, 0, 0.4397], ["Ga", "2a", 0.4801, 0, 0.4591], ["Se", "2a", 0.3009, 0, 0.2993], ["Se", "2a", 0.8032, 0, 0.8294], ["S", "2a", 0.024, 0, 0.6654], ["S", "2a", 0.5487, 0, 0.2384]], "relaxed_in": "r²SCAN+rVV10", "starting_structure": "a calculated one from the Alexandria database", "slab": {"atoms": 72, "thickness_A": 18.2, "surface_cell": {"a": 7.22, "b": 13.5, "gamma": 87.1}}}, "values": {"surface_energy_J_per_m2": 0.35, "ionisation_energy_eV": 5.57, "electron_affinity_eV": 5.17, "ionisation_energy_hse06_eV": 5.93, "electron_affinity_hse06_eV": 4.95, "gap_at_face_eV": 0.4, "tensile_surface_stress_averaged_over_directions_N_per_m": 0.5, "outer_atoms_move_out_from_slab_middle_A": {"Cd": {"least": -0.48, "greatest": -0.23}, "Se": {"least": 0.27, "greatest": 0.66}, "Ag": -0.65, "S": {"least": -0.4, "greatest": 0.08}, "Ga": -0.67}}, "ground_state": {"method": "r²SCAN+rVV10", "program": "dft", "energy_above_hull_meV_per_atom": 84, "magnetic_order": "none"}, "notes_on_the_results": {"notes": ["Those differ slightly, which adds to the error of any difference between the runs, and can by itself fail a check.", "Relaxing moves Ag atoms by up to 1.1 Å, so the values are of a face that has rearranged, and may no longer end as it was cut.", "The remaining notes are on the crystal's structure and ground state.", "Learned potentials relaxed some other structures of this formula and put them higher, and DFT didn't calculate them, so one may still be lower."]}, "run_times": {"this_property": ["The learned potential PET-OMat, first guess at the structure, which DFT may not use (8 atoms): 10 s on 4 vCPUs (AMD EPYC).", "The learned potential PET-OMat, screening and relaxations of candidate slabs, 5 runs (at most 128 atoms): from 51 s (1 face) to 3.6 min (14 faces) on 16 vCPUs (AMD EPYC), summing to 7.8 min.", "r²SCAN+rVV10 relaxation in a fixed cell, 2 runs (48 atoms, cell with vacuum): 1.8 min (9 k-points, 7 steps) and 3.4 min (8 k-points, 10 steps) on 16 vCPUs (AMD EPYC).", "r²SCAN+rVV10 single point (48 atoms, 12 k-points, cell with vacuum): 77 s on 16 vCPUs (Intel Xeon).", "r²SCAN+rVV10 single point, 4 runs (8 atoms): from 22 s (168 k-points) to 41 s (153 k-points) on 4 vCPUs, summing to 2.0 min.", "r²SCAN+rVV10 single point (48 atoms, 9 k-points, cell with vacuum): 5 s on one H100 GPU.", "r²SCAN+rVV10 relaxation in a fixed cell, 2 runs (72 atoms, cell with vacuum, 7 steps): 3.7 min (8 k-points) and 4.3 min (9 k-points) on 16 vCPUs (Intel Xeon).", "r²SCAN+rVV10 single point, 23 runs: from 20 s (48 atoms, 4 k-points, cell with vacuum) to 11 min (48 atoms, 49 k-points, cell with vacuum) on 16 vCPUs, summing to 63 min.", "r²SCAN+rVV10 single point with band energies, 2 runs (72 atoms, cell with vacuum): 1.8 min (9 k-points, bands at 14 k-points) and 3.6 min (12 k-points, bands at 17 k-points) on 16 vCPUs.", "r²SCAN+rVV10 single point with band energies, 2 runs (8 atoms, bands at 1 k-point): 12 s (108 k-points) and 28 s (80 k-points) on 4 vCPUs (Intel Xeon).", "HSE06 single point, 3 runs: from 25 s (8 atoms, 80 k-points) to 10 min (48 atoms, 6 k-points, cell with vacuum) on 16 vCPUs (Intel Xeon), summing to 16 min.", "HSE06 single point (8 atoms, 80 k-points): 1.7 min on 16 vCPUs (AMD EPYC).", "Together these used 29 vCPU-hours and 5 s of an H100.", "These runs were for 7 cuts of its faces together."]}}